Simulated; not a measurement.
{"material": "amorphous Nb₀.₆Si₀.₄O₂.₃ on Ge", "family": "amorphous insulators on silicon, germanium and other cubic channels", "design": {"channel": "Ge", "host": "Nb", "guest": "Si", "share": 0.4, "nitrogen": 0}, "what": "one cell of amorphous Nb₀.₆Si₀.₄O₂.₃", "formula": "Nb18O69Si12", "method": "Quenched from the melt with the learned potential PET-MAD, which also gave the vibrations, and relaxed with its cell in r²SCAN (our DFT code). The gap with vibrations is from one snapshot, so its difference from the gap at rest is noisy. A gap is at Γ. It passes over one filled level for every 20 anions, and up to as many empty ones that are spread over fewer than ten atoms. The number of empty levels that are passed over is 0 in r²SCAN, 0 in HSE06, and in dielectric-dependent PBE0 0 at rest and 2 in the snapshot. So those four gaps may not all end on the same level. With no empty level passed over in each, and the same filled ones, the gaps would be 3.51, 4.57, 5.86 and 5.56 eV. Our DFT code is version 0.2.0, and VASP is version 6.6.1, in our patched build r10. PET-MAD gives forces in two ways, as the gradient of its energy and by a quicker direct prediction, which needn't agree with it. This cell was quenched with the gradient, and the glasses in the method's own check against measurements with the direct forces. The optical permittivity is from r²SCAN in VASP.", "check_against_measurements": {"summary": "This method failed its check, against internal photoemission from one group on 12 channels and photoemission from seven groups on silicon. Between channels, a change in the insulator's conduction edge over the channel's valence edge was 0.68 eV off (root mean square), where 0.5 was allowed and predicting no change gives 0.70. A change of insulator was 0.69 eV off for electrons, against 0.64, and 0.87 for holes, against 0.92. Without silica, both were about twice as far off as predicting no change. Against internal photoemission, the conduction edges of insulators other than silica lay 0.5 eV too low on silicon, on average, and 0.5 eV too high on germanium. Barriers for holes were 0.7 eV too high on average, and Al₂O₃'s and HfO₂'s on silicon 0.9 to 2.3 eV too high. Nine of the alloy channels weren't compared, SiGe among them. The channel's gap, which the barrier for electrons subtracts, is unchecked, as are the density, the permittivity and the bonds.", "properties": {}}, "caveats": ["By our own rule, a cell is partly crystallised if its cations' strongest Bragg peak is over half a perfect crystal's. Glassy ones have 0.15 to 0.4 of it, and some lie between.", "The hybrid's gaps of these glasses can miss those of real films by about 2 eV either way. Silica's is 9.9 eV against a measured 8.9 (Afanas'ev and Stesmans, 2000)."], "quench_ps": 13.8, "partly_crystallised": false, "density_g_cm3": 3.247, "optical_permittivity_zz": 3.263, "gap_ev": {"r2scan": 3.509, "hse06": 4.567, "dielectric_dependent_pbe0": 5.859, "dielectric_dependent_pbe0_with_vibrations": 5.772}, "cations": {"Nb": {"anions_around": 5.278, "median_bond_angstrom": 1.938}, "Si": {"anions_around": 4.0, "median_bond_angstrom": 1.619}}, "largest_force_left_ev_angstrom": 0.07, "structure_from_learned_potential": {"lattice_angstrom": [[11.876, 0.0, 0.0], [0.0, 11.876, 0.0], [0.0, 0.0, 11.876]], "sites_fractional": [["O", 0.0962, 0.769, 0.9788], ["Si", 0.1169, 0.7504, 0.1143], ["O", 0.8412, 0.6555, 0.3272], ["O", 0.7665, 0.5015, 0.1802], ["Si", 0.6155, 0.223, 0.0311], ["O", 0.9511, 0.1072, 0.6861], ["O", 0.8841, 0.3623, 0.3441], ["Si", 0.9731, 0.4205, 0.6648], ["O", 0.5629, 0.9235, 0.5455], ["O", 0.635, 0.5489, 0.6875], ["Nb", 0.485, 0.9218, 0.2557], ["O", 0.3707, 0.4598, 0.093], ["O", 0.2606, 0.4914, 0.7098], ["O", 0.5157, 0.0917, 0.6753], ["O", 0.3615, 0.113, 0.8742], ["Nb", 0.8687, 0.7796, 0.4349], ["Nb", 0.5926, 0.7877, 0.0004], ["Nb", 0.3356, 0.5497, 0.5724], ["O", 0.6914, 0.3315, 0.0575], ["Nb", 0.2055, 0.1362, 0.9268], ["O", 0.3087, 0.3598, 0.2955], ["O", 0.1064, 0.3495, 0.3827], ["O", 0.2347, 0.2862, 0.8508], ["Nb", 0.8032, 0.4302, 0.9971], ["O", 0.2388, 0.6873, 0.1263], ["O", 0.6412, 0.3483, 0.3156], ["O", 0.8982, 0.5524, 0.0293], ["O", 0.3959, 0.6669, 0.6786], ["O", 0.1332, 0.0657, 0.2553], ["O", 0.5847, 0.2188, 0.8947], ["O", 0.4867, 0.523, 0.5189], ["O", 0.8158, 0.1224, 0.8711], ["Nb", 0.3656, 0.6105, 0.0601], ["O", 0.7586, 0.7384, 0.0986], ["O", 0.6095, 0.7068, 0.5436], ["O", 0.467, 0.8293, 0.9217], ["O", 0.7254, 0.8422, 0.4201], ["O", 0.6275, 0.68, 0.8806], ["O", 0.5139, 0.8048, 0.3641], ["O", 0.5065, 0.6725, 0.091], ["Si", 0.9819, 0.3384, 0.4359], ["Nb", 0.4693, 0.1883, 0.7913], ["Nb", 0.3686, 0.7661, 0.7937], ["O", 0.9795, 0.5461, 0.7175], ["O", 0.8059, 0.6725, 0.758], ["O", 0.3262, 0.9361, 0.2247], ["Si", 0.2523, 0.0459, 0.1912], ["O", 0.0809, 0.3411, 0.6958], ["Nb", 0.0692, 0.8651, 0.8582], ["Si", 0.239, 0.3244, 0.4071], ["O", 0.4223, 0.3181, 0.729], ["O", 0.244, 0.2604, 0.0536], ["O", 0.1558, 0.0001, 0.8476], ["O", 0.8935, 0.0027, 0.1271], ["O", 0.0524, 0.1819, 0.8966], ["O", 0.8967, 0.3274, 0.9397], ["O", 0.1074, 0.8738, 0.1674], ["Si", 0.6079, 0.5709, 0.5554], ["Nb", 0.354, 0.2949, 0.1516], ["O", 0.3596, 0.0173, 0.5316], ["O", 0.9651, 0.2189, 0.4972], ["O", 0.9077, 0.6898, 0.5605], ["Nb", 0.8041, 0.0119, 0.9891], ["O", 0.5683, 0.8895, 0.124], ["O", 0.4174, 0.8964, 0.7109], ["O", 0.3528, 0.6341, 0.9102], ["O", 0.9634, 0.4362, 0.5308], ["Nb", 0.7458, 0.444, 0.3342], ["O", 0.7299, 0.4891, 0.8719], ["O", 0.5409, 0.0422, 0.31], ["O", 0.6895, 0.1095, 0.0547], ["O", 0.2555, 0.6289, 0.4829], ["O", 0.9436, 0.0537, 0.3665], ["O", 0.7075, 0.9014, 0.9458], ["Si", 0.6979, 0.5997, 0.7968], ["O", 0.001, 0.7739, 0.7448], ["Nb", 0.9277, 0.2122, 0.8056], ["O", 0.9405, 0.9367, 0.9145], ["Si", 0.5991, 0.8183, 0.4692], ["O", 0.2603, 0.178, 0.6504], ["O", 0.3344, 0.1503, 0.2185], ["O", 0.2558, 0.1904, 0.4308], ["O", 0.2218, 0.7959, 0.7957], ["O", 0.0147, 0.6777, 0.1655], ["Si", 0.2557, 0.1057, 0.536], ["Nb", 0.9997, 0.9762, 0.2435], ["Si", 0.4619, 0.9801, 0.6148], ["Nb", 0.9811, 0.0598, 0.5306], ["O", 0.2211, 0.0463, 0.0569], ["Nb", 0.8565, 0.643, 0.1609], ["O", 0.9652, 0.8411, 0.3281], ["O", 0.7029, 0.5188, 0.4722], ["O", 0.2783, 0.3878, 0.5239], ["O", 0.8748, 0.3391, 0.7176], ["O", 0.1365, 0.034, 0.5324], ["Nb", 0.2444, 0.336, 0.7075], ["O", 0.9148, 0.9175, 0.532], ["Si", 0.9265, 0.6706, 0.6955], ["O", 0.4966, 0.243, 0.0941]]}, "structure_after_r2scan": {"lattice_angstrom": [[11.423, 0.158, -0.313], [0.158, 11.777, -0.307], [-0.313, -0.307, 11.853]], "sites_fractional": [["O", 0.0997, 0.7744, 0.992], ["Si", 0.1352, 0.746, 0.1231], ["O", 0.8315, 0.6312, 0.3292], ["O", 0.8203, 0.4986, 0.1672], ["Si", 0.6163, 0.2414, 0.0329], ["O", 0.94, 0.0969, 0.669], ["O", 0.8679, 0.3359, 0.3331], ["Si", 0.96, 0.4124, 0.6515], ["O", 0.5822, 0.9137, 0.5835], ["O", 0.6266, 0.5419, 0.6829], ["Nb", 0.4839, 0.9352, 0.2747], ["O", 0.3739, 0.4555, 0.1017], ["O", 0.2456, 0.5074, 0.7075], ["O", 0.5155, 0.095, 0.706], ["O", 0.3607, 0.0967, 0.8801], ["Nb", 0.8696, 0.7726, 0.4315], ["Nb", 0.5964, 0.7944, 0.0203], ["Nb", 0.3297, 0.5545, 0.5704], ["O", 0.7012, 0.3471, 0.0507], ["Nb", 0.2138, 0.1334, 0.9304], ["O", 0.3202, 0.3612, 0.3093], ["O", 0.1056, 0.3315, 0.3635], ["O", 0.2772, 0.2887, 0.8454], ["Nb", 0.8102, 0.4501, 0.9933], ["O", 0.2692, 0.6963, 0.1302], ["O", 0.625, 0.4316, 0.2678], ["O", 0.9013, 0.5816, 0.0112], ["O", 0.4028, 0.6638, 0.6784], ["O", 0.1121, 0.0695, 0.2562], ["O", 0.5514, 0.2502, 0.906], ["O", 0.4779, 0.517, 0.5037], ["O", 0.8136, 0.1281, 0.8572], ["Nb", 0.3872, 0.6034, 0.0602], ["O", 0.7594, 0.7403, 0.0963], ["O", 0.6128, 0.6942, 0.5347], ["O", 0.4455, 0.8286, 0.964], ["O", 0.725, 0.8442, 0.4329], ["O", 0.5864, 0.7022, 0.8567], ["O", 0.5026, 0.82, 0.3825], ["O", 0.5383, 0.6576, 0.0915], ["Si", 0.9806, 0.3216, 0.4196], ["Nb", 0.4388, 0.2114, 0.7928], ["Nb", 0.3898, 0.7574, 0.8104], ["O", 0.9585, 0.538, 0.7114], ["O", 0.7899, 0.6814, 0.7639], ["O", 0.3213, 0.9463, 0.2327], ["Si", 0.2357, 0.0516, 0.1943], ["O", 0.0747, 0.3379, 0.6985], ["Nb", 0.0762, 0.8556, 0.8604], ["Si", 0.2428, 0.3152, 0.4069], ["O", 0.4245, 0.3382, 0.707], ["O", 0.2464, 0.26, 0.0475], ["O", 0.1497, 0.9902, 0.8431], ["O", 0.8867, 0.0034, 0.1164], ["O", 0.0635, 0.1908, 0.8713], ["O", 0.8999, 0.3446, 0.9152], ["O", 0.1122, 0.8633, 0.1945], ["Si", 0.6062, 0.5583, 0.5485], ["Nb", 0.3587, 0.299, 0.1602], ["O", 0.3743, 0.0055, 0.5461], ["O", 0.9832, 0.2044, 0.4841], ["O", 0.8816, 0.683, 0.5604], ["Nb", 0.801, 0.0136, 0.9711], ["O", 0.5771, 0.8943, 0.1484], ["O", 0.4293, 0.8914, 0.7361], ["O", 0.368, 0.6122, 0.9101], ["O", 0.9663, 0.4239, 0.517], ["Nb", 0.7595, 0.4657, 0.326], ["O", 0.7073, 0.5134, 0.8846], ["O", 0.5382, 0.0568, 0.3383], ["O", 0.6905, 0.1229, 0.039], ["O", 0.241, 0.6336, 0.4827], ["O", 0.918, 0.0306, 0.3663], ["O", 0.693, 0.9034, 0.9424], ["Si", 0.6756, 0.6121, 0.7953], ["O", 0.9999, 0.7627, 0.7427], ["Nb", 0.921, 0.2179, 0.7942], ["O", 0.9329, 0.9323, 0.9053], ["Si", 0.5997, 0.8165, 0.4861], ["O", 0.2764, 0.1787, 0.6584], ["O", 0.3214, 0.1573, 0.2191], ["O", 0.2725, 0.1836, 0.4369], ["O", 0.2342, 0.7822, 0.8125], ["O", 0.0466, 0.6558, 0.1676], ["Si", 0.2716, 0.1024, 0.5422], ["Nb", 0.9833, 0.9645, 0.2396], ["Si", 0.4735, 0.975, 0.6451], ["Nb", 0.988, 0.0505, 0.5258], ["O", 0.2031, 0.0436, 0.0581], ["Nb", 0.8778, 0.6546, 0.1633], ["O", 0.9169, 0.8133, 0.2803], ["O", 0.7116, 0.4992, 0.4788], ["O", 0.2643, 0.3879, 0.5278], ["O", 0.8585, 0.3294, 0.6896], ["O", 0.1491, 0.0322, 0.5306], ["Nb", 0.2444, 0.3529, 0.7045], ["O", 0.9602, 0.8858, 0.5109], ["Si", 0.9084, 0.6669, 0.6956], ["O", 0.5094, 0.2481, 0.1189]]}, "run_times": ["r²SCAN and HSE06 on the channel's crystal in our DFT code (8 atoms): 44 s on 16 vCPUs (Intel Xeon).", "melt and quench of the insulator on the channel with PET-MAD, 10 runs (236 atoms): 551 to 1,412 s each on 16 vCPUs (AMD EPYC, Intel Xeon).", "r²SCAN relaxation of the stack in our DFT code, 10 runs (236 atoms): 270 to 757 s each on 16 vCPUs (AMD EPYC, Intel Xeon).", "melt, quench and vibrations of the glass with PET-MAD, on its energy's gradient, 6 runs (99 atoms): 3,130 to 3,443 s each on 4 vCPUs (AMD EPYC).", "r²SCAN relaxation of the glass in our DFT code, 6 runs (99 atoms): 164 to 548 s each on 16 vCPUs (AMD EPYC, Intel Xeon).", "levels of the glass in our DFT code, once with HSE06 and twice with dielectric-dependent PBE0, 6 runs (99 atoms): 202 to 544 s each on 16 vCPUs (AMD EPYC, Intel Xeon)."]}